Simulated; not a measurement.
{"formula": "LaY3Co", "space_group": "Pm-3m", "property": "orbital make-up of the electronic states", "method": {"name": "r²SCAN, with Löwdin's projections of the states", "program": "our DFT code", "known_error": "In our tests on 61 crystals, our DFT code and VASP agreed within 0.05 eV on a centre and 1 point on a share nine times in ten, but another choice of orbitals often changes a share by 10 to 60% of itself, and typically moves a centre by 0.1 eV, or by 0.3 for an early metal's d and 0.7 for a metal's p."}, "notes": ["Our DFT code projects the states on free atoms' orbitals, made orthogonal by Löwdin's method, and our own script averages over energy, so counts and shares are approximate.", "A shell's centre is the mean energy of the middle 80% of its filled states, over all its element's atoms, and its marks are the means around their 10% and 90% points. Its count includes its share of the bonds, so a formally empty shell has one too.", "Energies are from the Fermi level, and states are counted down to −12 eV, or −17 for La 5d and Y 4d. A shell may have gaps between its marks, so its centre is a mean and needn't be a level. Weight in a distant band can pull a mark far out, and the centre too.", "Densities of states are of both spins, and are converged to about 5%, except beside narrow peaks and in dips. Those at the Fermi level are averaged over about 0.1 eV, so beside a steep edge they take in its tail.", "The rest of the states lies in shells that aren't named, such as most elements' outer s, or in no orbital, as between the atoms. Most metals' empty p shells aren't projected on, so their neighbours' counts and shares take in part of that weight.", "The d shells of La and Y are wide enough to take in part of the neighbours' states, so their weight in the filled states and at the Fermi level can be too high.", "The f shell of La is empty in the free atom, so its count is mixed in from other states, and its weight in the filled states and at the Fermi level depends much on the projection.", "The remaining notes are on the crystal's structure and ground state.", "r²SCAN puts the magnetic metals Cr, Fe and Co too low in energy beside many of their compounds, so one that has been made can seem unstable, most of all where that element is among its competing phases.", "r²SCAN can give a metal moments that are too large, or that the real one lacks, and can choose the wrong order."], "structure": {"cell": {"a": 5.347}, "sites": [["La", "1a", 0, 0, 0], ["Y", "3c", 0, 0.5, 0.5], ["Co", "1b", 0.5, 0.5, 0.5]], "relaxed_in": "r²SCAN", "starting_structure": "a calculated one from the Alexandria database"}, "values": {"filled_shells": {"La 5d": {"electrons_per_atom": 2.4, "centre_eV": -1.0, "lower_mark_eV": -2.3, "upper_mark_eV": -0.1}, "La 4f": {"electrons_per_atom": 0.1, "centre_eV": -0.64, "lower_mark_eV": -1.8, "upper_mark_eV": -0.1}, "Y 4d": {"electrons_per_atom": 2.0, "centre_eV": -1.4, "lower_mark_eV": -2.6, "upper_mark_eV": -0.3}, "Co 3d": {"electrons_per_atom": 8.0, "centre_eV": -1.91, "lower_mark_eV": -2.5, "upper_mark_eV": -1.2}}, "states_at_the_fermi_level_per_eV_per_atom": 1.17, "mean_states_per_eV_per_atom_in_ranges_from_the_fermi_level": {"−1.5 to 0 eV": 1.03, "−0.3 to 0 eV": 1.0, "0 to 0.3 eV": 1.65, "0 to 1.5 eV": 1.53}, "shares_at_the_fermi_level_percent": {"Y 4d": 43, "La 5d": 32, "Co 3d": 11, "La 4f": 3, "the rest": 11}, "states_at_the_fermi_level_per_eV_per_atom_of_its_element": {"La 5d": 1.86, "La 4f": 0.15, "Y 4d": 0.84, "Co 3d": 0.65}}, "ground_state": {"method": "r²SCAN", "program": "our DFT code", "energy_above_hull_meV_per_atom": 76, "magnetic_order": "antiferromagnetic"}, "notes_on_the_results": {"notes": ["Within 1.5 eV of the Fermi level the density of states, per eV and atom and averaged over about 0.1 eV, is highest (3.29) at the upper end of that range. Within 1.5 eV of the Fermi level it is lowest (0.53) at −0.70 eV.", "The remaining notes are on the crystal's structure and ground state.", "Another structure of this formula, one from Alexandria in space group C2/m, lies 61 meV per atom below the crystal."]}, "run_times": {"this_property": ["Our DFT code, r²SCAN single point with density of states (10 atoms, 6×6×6 k-mesh, 11×11×11 k-mesh for the density of states, spin-polarised): 36 s on 16 vCPUs (Intel Xeon)."]}}